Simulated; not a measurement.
{"formula": "Li3NiCoMnO6", "space_group": "C2", "property": "the electronic and static permittivities, Born charges and optical vibrations at Γ", "method": {"name": "the dielectric response, starting from the crystal as relaxed in PBE0", "program": "our DFT code", "run_in": "PBE0", "as_run": ["Our DFT code calculated the response to a field and the vibrations at Γ by perturbation theory in PBE0, for the relaxed crystal, in its magnetic order. The force constants come from a coarser k-mesh than usual, on which soft polar vibrations come out too soft."], "by_quantity": ["birefringence: PBE0, of the electrons alone, at long wavelengths; in size", "refractive index: PBE0, of the electrons alone, at long wavelengths"], "in_general": "Perturbation theory gives the electronic permittivity and, except in most magnets, the Born charges. Where it can't take the ground state's functional, another stands in. Harmonic vibrations give the ions' part. Against measurements, r²SCAN's electronic permittivity was typically 5% off (HSE06's 2%), at worst 31% high or 66% low, and the top frequency 3%. Across 120 crystals, r²SCAN's static permittivity was typically 4% off below 20, and 21% above. Our DFT code gives the electrons' response and force constants. A repeat uses VASP. Our own scripts take slopes where runs give only forces or Berry phases, impose symmetry and sum rules, find the modes, and apply Gonze and Lee's formulas.", "caveats": ["The real crystal has Ni, Co and Mn mixed on one site. This is an ordered model of it."]}, "notes": ["Our DFT code calculated the response to a field and the vibrations at Γ by perturbation theory in PBE0, for the relaxed crystal, in its magnetic order. The force constants come from a coarser k-mesh than usual, on which soft polar vibrations come out too soft."], "structure": {"cell": {"a": 4.943, "b": 8.542, "c": 5.01, "beta": 109.35}, "sites": [["Li", "2a", 0, 0, 0], ["Li", "2a", 0, 0.3331, 0], ["Li", "2a", 0, 0.6704, 0], ["Ni", "2b", 0, 0.1671, 0.5], ["Co", "2b", 0, 0.8337, 0.5], ["Mn", "2b", 0, 0.5, 0.5], ["O", "4c", 0.2205, 0.6652, 0.7241], ["O", "4c", 0.2466, 0.4907, 0.2797], ["O", "4c", 0.2498, 0.345, 0.7222]], "relaxed_in": "PBE0", "starting_structure": "a calculated one from the Materials Project"}, "values": {"electronic_permittivity": 4.74, "static_permittivity": 16.1, "refractive_index": 2.177, "birefringence": 0.443, "lowest_optical_vibration_at_Γ_in_cm⁻¹": 186, "highest_vibration_at_Γ_without_the_longitudinal_shift_in_cm⁻¹": 634, "highest_vibration_at_Γ_with_the_longitudinal_shift_in_cm⁻¹": 717}, "notes_on_the_results": {"notes": ["Electronic permittivity ε∞, with the ions held: 5.32 along b, and from 3.52 to 5.37 in the plane of a and c, with a mean of 4.74. Well below the gap and above the vibrations, the mean gives a refractive index of 2.177, and the birefringence is 0.443.", "Born charges in e, as means over directions, with their range over an element's sites: Li +1.29 to +1.30, Ni +1.87, Co +2.33, Mn +3.94, O −2.02 to −1.99.", "Static permittivity, with the ions free and the cell held: 17.3 along b, and from 11.3 to 19.6 in the plane of a and c, with a mean of 16.1. Of the 11.4 that the ions add to the mean, 1.93 comes from the vibration at 218 cm⁻¹ (kinetic energy 92% Li), 1.79 from that at 186 cm⁻¹ (45% Li and 35% Ni) and 1.38 from that at 201 cm⁻¹ (53% Li and 28% Ni). The polar vibrations' mean frequency, weighted by what each adds and taken over inverse squares, is 263 cm⁻¹.", "Optical vibrations at Γ, without the longitudinal shift, run from 186 to 634 cm⁻¹, and number 33. The lowest one's kinetic energy is 45% Li and 35% Ni, and the highest one's 100% O. With the field that a long polar wave brings, the highest frequency in any direction is 717 cm⁻¹, and that vibration's kinetic energy is 64% O and 18% Mn."]}, "run_times": {"this_calculation": ["Our DFT code, PBE0 DFPT Γ-point phonons with their ground state (24 atoms, 18 k-points, spin-polarised): 2.6 h on 16 vCPUs (AMD EPYC).", "Our DFT code, PBE0 single point (24 atoms, 18 k-points, spin-polarised): 36 s on 16 vCPUs (AMD EPYC).", "Our DFT code, PBE0 DFPT permittivity and Born charges with their ground state (24 atoms, 18 k-points, spin-polarised): 18 min on 16 vCPUs (AMD EPYC).", "Together these used 46 vCPU-hours."]}}